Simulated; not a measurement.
{"series": "TaF5* → TaF4* + F* on Al₃Ta(110)", "what_changes": "the layer that covers the face", "about": "These values are gathered from the members' own records, and the series may have further members that aren't given here. A pair of members is compared in the methods that have both. The methods disagree on it if two put it in opposite orders, each by more than any stated margin, and it's otherwise too close to tell if one is within that margin. Signs are counted likewise. A percentage is null where the mean size is within the margin. Agreement between methods doesn't show that they're right.", "quantities": [{"quantity": "the top above the free molecule, in eV", "methods_and_checks": ["Plane-wave PAW DFT. rev-vdW-DF2 made the structures and vibrations, from starts that learned potentials proposed, and r²SCAN+rVV10, optB88-vdW and RPBE are single points on those structures. optB88-vdW is close kin to rev-vdW-DF2, so their agreement shows little. RPBE has no dispersion, so it binds large fragments too weakly, to the slab and to each other. A star marks what is adsorbed. Energies are electronic, with no zero-point energy unless they say so. PET-MAD ran with D3 dispersion. A covered cell keeps its whole layer, and no barrier to getting through that is counted. Against 15 barriers of small molecules on Ru, Rh, Ir and NiAl, derived from measurements (three are those of functionals that match molecular beams, one of them RPBE), the mean absolute error was 0.41 eV (46% of the mean size) in rev-vdW-DF2, 0.50 (55%) in r²SCAN+rVV10, 0.35 (39%) in optB88-vdW and 0.16 (18%) in RPBE. On average rev-vdW-DF2 put the 7 from the gas 0.56 eV (77%) too low, the 5 splittings on the surface 0.29 eV (31%) too low and the 3 recombinations 0.28 eV (22%) too high. In rev-vdW-DF2, 29 differences between them of over 0.2 eV (0.87 on average) were 58% off, and 86% had the right sign. So rev-vdW-DF2 missed our pass mark (0.2 eV and 25%, with differences under 50% off and 85% right in sign). RPBE met it. Trends between faces are barely tested. No measured case had a halogen, a precursor or a large ligand, or was on Mo or a silicide. That check is of clean faces. Among spectators only two values were checked, water's binding among O on Ru and CO's barrier to burning among O on Rh (with 0.44 of a layer, against the measured 0.5), and the mean absolute error was 0.18 eV (20% of the mean size) in rev-vdW-DF2, 0.33 (37%) in r²SCAN+rVV10, 0.18 (21%) in optB88-vdW and 0.27 (30%) in RPBE. These are too few for a pass."], "members": [{"member": "none", "rev-vdW-DF2": -2.1, "r²SCAN+rVV10": -2.43, "optB88-vdW": -2.22, "RPBE": -0.81}, {"member": "C2H5*, 4 in the cell, or 2.9 a nm²", "rev-vdW-DF2": -2.04, "r²SCAN+rVV10": -2.38, "optB88-vdW": -2.2, "RPBE": -0.62}, {"member": "I*, 4 in the cell, or 2.9 a nm²", "note": "Its own record lists doubts.", "rev-vdW-DF2": -2.01, "r²SCAN+rVV10": -2.34, "optB88-vdW": -2.15, "RPBE": -0.61}, {"member": "CH3CH(CH2)CH3*, 5 in the cell, or 3.6 a nm² (CH3CH(CH2)CH3 is isobutyl, C4H9)", "note": "Its own record lists doubts. ", "rev-vdW-DF2": -1.07, "r²SCAN+rVV10": -1.55, "optB88-vdW": -1.28, "RPBE": 1.01}, {"member": "C2H5*, 7 in the cell, or 5.0 a nm²", "note": "Its own record lists doubts. ", "rev-vdW-DF2": -0.53, "r²SCAN+rVV10": -1.02, "optB88-vdW": -0.68, "RPBE": 1.42}, {"member": "CH3*, 10 in the cell, or 7.2 a nm²", "note": "Its own record lists doubts. ", "r²SCAN+rVV10": -1.01, "optB88-vdW": -0.24, "RPBE": 1.94}, {"member": "Al*, 24 in the cell, or 17.2 a nm²", "rev-vdW-DF2": -0.6, "r²SCAN+rVV10": -0.79, "optB88-vdW": -0.78, "RPBE": 0.56}, {"member": "H*, 24 in the cell, or 17.2 a nm²", "note": "Its own record lists doubts.", "rev-vdW-DF2": -0.71, "r²SCAN+rVV10": -0.97, "optB88-vdW": -0.83, "RPBE": 0.04}, {"member": "Ta*, 25 in the cell, or 17.9 a nm²", "note": "Its own record lists doubts.", "rev-vdW-DF2": -4.33, "r²SCAN+rVV10": -5.21, "optB88-vdW": -4.4, "RPBE": -2.82}]}]}